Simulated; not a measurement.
{"title": "Ni dissolved in C49 TiSi₂", "series": ["Guests in C49 TiSi₂, between the sites", "Guests in C49 TiSi₂, on the Si site", "Guests in C49 TiSi₂, on the Ti site", "Ni in silicides, between the sites", "Ni in silicides, on a metal's site", "Ni in silicides, on a non-metal's site"], "method": "Plane-wave PAW DFT in our DFT code, in a neutral periodic cell of the ideal crystal, of fixed size, at 0 K, with no zero-point energy or spin–orbit coupling. The learned potentials PET-MAD-S 1.6 and PET-OMat-S 1.0 proposed starting structures, and give none of the values. r²SCAN relaxed them with quicker settings: a 2×2×2 k-mesh, a smearing of 0.2 eV, coarser grids, larger cores for a host's late metals, and plane waves that fade out around 390 eV. r²SCAN's energies are single points at those structures, on a 5×5×5 mesh (interpolated from a coarser one) with that cutoff at 510 eV and a search for lower electronic and magnetic states, and are extrapolated from a smearing of 0.1 eV to none. PBEsol, RPBE and optB86b-vdW gave single points on the coarse mesh, with spin only where r²SCAN has moments and with those structures stretched to each one's own lattice, and take r²SCAN's correction for the mesh.", "definitions": "A solution energy is that of putting one guest atom in the crystal, and is positive where that costs energy. The guest comes from face-centred cubic Ni, whose atoms' moments, in μB, are 0.7 in r²SCAN, 0.6 in PBEsol, 0.7 in RPBE and 0.6 in optB86b-vdW. A removed host atom goes to a reservoir at either of two limits. Each is where the host meets that pure element (hexagonal close-packed Ti; diamond-cubic Si) or, if that comes first, where the other element's vacancies cost nothing. Each method has its own limits, which are named as in r²SCAN. These are outer bounds, which ignore antisites, the host's other compounds and any that the guest would form. A relaxation volume is by how much the defect would swell the crystal at a fixed shape (which the bulk modulus also assumes), from the cell's pressure. The strain energy is roughly what that swelling would take off the solution energy, and hasn't been taken off. A route's highest saddle includes the making of any vacancy, and so is its activation energy in equilibrium, along its easiest direction. Routes and sites that aren't listed aren't compared, and may be lower.", "known_errors": "These solution energies haven't been checked against measurements. Interstitials' barriers in compounds haven't been checked against measurements. In compounds, activation energies were on average 51% off the measured ones, and 9 of 10 were too high. That misses our mark for the values. In tests, a final mesh 1.6 times as dense moved 9 solution energies by 0.03 eV on average (0.9% of their size, and 0.06 eV at most). Cells of twice the size moved 15 solution energies by 0.05 eV on average (1.4% of their size, and 0.19 eV at most). VASP in our DFT code's place moved 9 solution energies by 0.01 eV on average (0.3% of their size, and 0.03 eV at most).", "doubts": ["Some of these results are doubtful; see the notes after them."], "host": {"name": "C49 TiSi₂", "structure": "ZrSi₂ type (C49)", "space_group": "Cmcm (63)", "r²SCAN lattice constants, Å": [3.527, 13.514, 3.565], "r²SCAN bulk modulus, GPa": 139, "supercell": "120 sites, at least 13.2 Å from their images", "formation energy, eV per atom": {"r²SCAN": -0.55, "PBEsol": -0.67, "RPBE": -0.52, "optB86b-vdW": -0.57}, "r²SCAN mean Bader charges, e": {"Ti": 1.25, "Si": -0.62}, "r²SCAN chemical potentials, in eV from the pure elements'": {"Ti-rich (where Si vacancies cost nothing)": {"Ti": -0.25, "Si": -0.7}, "Si-rich": {"Ti": -1.66, "Si": 0.0}}}, "sites": {"on the Ti site": {"solution energy, eV": {"against pure Ti": {"r²SCAN": 2.59, "PBEsol": 2.48, "RPBE": 2.23, "optB86b-vdW": 2.4}, "Ti-rich (where Si vacancies cost nothing)": {"r²SCAN": 2.34, "PBEsol": 2.48, "RPBE": 2.04, "optB86b-vdW": 2.4}, "Si-rich": {"r²SCAN": 0.93, "PBEsol": 0.46, "RPBE": 0.66, "optB86b-vdW": 0.7}}, "agreement": "r²SCAN, PBEsol, RPBE and optB86b-vdW put its value against pure Ti from 2.23 to 2.59 eV, a spread of 14% of r²SCAN's value.", "in r²SCAN": {"guest's nearest atoms' distances, Å": {"Si": [2.17, 2.31, 2.36, 2.36, 2.4, 2.66]}, "guest's Bader charge, e": -0.53, "guest's Bader volume, Å³": 12.9, "guest's moment, μB": 0.0, "relaxation volume, Å³": 0.5, "those distances in the perfect crystal, Å": {"Si": [2.58, 2.58, 2.58, 2.58, 2.66, 2.66, 2.66, 2.66, 2.81, 2.81], "Ti": [3.31, 3.31]}, "guest's distance from the site, Å": 0.72, "largest move of a host atom, Å": 0.21, "strain energy of the fixed cell, eV": 0.0, "atoms around the guest (x y z from it, Å)": "Si -0.05 -1.68 1.37; Si 1.68 1.03 1.21; Si -1.77 1.01 1.19; Si 1.71 -1.54 -0.52; Si -1.80 -1.51 -0.52; Si -0.06 -1.39 -2.27; Si 1.60 1.00 -2.30; Si -1.73 1.01 -2.31; Ti -0.05 0.43 3.03; Si 1.67 2.60 -0.58; Si -1.80 2.60 -0.58; Ti -0.06 3.25 1.23"}}, "on the Si site": {"solution energy, eV": {"against pure Si": {"r²SCAN": -0.57, "PBEsol": -0.48, "RPBE": -0.62, "optB86b-vdW": -0.57}, "Ti-rich (where Si vacancies cost nothing)": {"r²SCAN": -1.27, "PBEsol": -1.48, "RPBE": -1.31, "optB86b-vdW": -1.42}, "Si-rich": {"r²SCAN": -0.57, "PBEsol": -0.48, "RPBE": -0.62, "optB86b-vdW": -0.57}}, "agreement": "r²SCAN, PBEsol, RPBE and optB86b-vdW put its value against pure Si from -0.62 to -0.48 eV, a spread of 25% of r²SCAN's value.", "in r²SCAN": {"guest's nearest atoms' distances, Å": {"Si": [2.38, 2.38, 2.38, 2.38, 2.87, 2.88], "Ti": [2.69, 2.69, 2.78, 2.78]}, "guest's Bader charge, e": -0.54, "guest's Bader volume, Å³": 13.0, "guest's moment, μB": 0.0, "relaxation volume, Å³": -4.1, "those distances in the perfect crystal, Å": {"Si": [2.51, 2.51, 2.51, 2.51, 3.13, 3.13, 3.15, 3.15], "Ti": [2.66, 2.66, 2.66, 2.66]}, "guest's distance from the site, Å": 0.08, "largest move of a host atom, Å": 0.19, "strain energy of the fixed cell, eV": 0.0, "atoms around the guest (x y z from it, Å)": "Si 1.67 0.09 -1.69; Si -1.67 0.09 -1.69; Si 1.67 0.09 1.69; Si -1.67 0.09 1.69; Ti 0.00 -1.94 -1.86; Ti 0.00 -1.94 1.86; Ti 1.81 2.11 0.00; Ti -1.81 2.11 0.00; Si -1.69 -2.32 0.00; Si 1.69 -2.33 0.00; Si 0.00 2.55 -1.76; Si 0.00 2.55 1.76", "each Wyckoff site's energy over the lowest, with the quicker settings, eV": [["4c", 0.45], ["4c", 0.0]]}}, "added, as an interstitial": {"solution energy, eV": {"r²SCAN": -0.09, "PBEsol": 0.02, "RPBE": 0.0, "optB86b-vdW": 0.03}, "agreement": "r²SCAN, PBEsol, RPBE and optB86b-vdW put it from -0.09 to 0.03 eV, a spread of 133% of r²SCAN's value, and differ on its sign.", "in r²SCAN": {"form": "The guest lies off the sites, 1.84 Å from the nearest.", "guest's nearest atoms' distances, Å": {"Si": [2.12, 2.14, 2.14, 2.16, 2.16]}, "guest's Bader charge, e": -1.84, "guest's Bader volume, Å³": 14.5, "guest's moment, μB": 0.0, "relaxation volume, Å³": 13.8, "atoms around the guest (x y z from it, Å)": "Si 0.00 2.12 0.00; Si 1.99 -0.80 0.00; Si -1.99 -0.80 0.00; Si 0.00 -0.81 -2.00; Si 0.00 -0.81 2.00; Ti 0.00 -2.77 0.00; Ti 1.77 1.24 -1.80; Ti 1.77 1.24 1.80; Ti -1.77 1.24 -1.80; Ti -1.77 1.24 1.80", "strain energy of the fixed cell, eV": 0.05}}}, "compared": {"Ti-rich (where Si vacancies cost nothing)": {"lowest of these sites": {"r²SCAN": "Si site", "PBEsol": "Si site", "RPBE": "Si site", "optB86b-vdW": "Si site"}, "each route's highest saddle over the guest on its lowest site, eV": {"as an interstitial": {"r²SCAN": 4.52, "PBEsol": 4.79, "RPBE": 4.35, "optB86b-vdW": 4.6}, "by Ti vacancies": {"r²SCAN": 10.03, "PBEsol": 10.77, "RPBE": 9.24, "optB86b-vdW": 10.18}, "by Si vacancies": {"r²SCAN": 1.65, "PBEsol": 1.72, "RPBE": 1.47, "optB86b-vdW": 1.49}}, "lowest of these routes": {"r²SCAN": "by Si vacancies", "PBEsol": "by Si vacancies", "RPBE": "by Si vacancies", "optB86b-vdW": "by Si vacancies"}}, "Si-rich": {"lowest of these sites": {"r²SCAN": "Si site", "PBEsol": "Si site", "RPBE": "Si site", "optB86b-vdW": "Si site"}, "each route's highest saddle over the guest on its lowest site, eV": {"as an interstitial": {"r²SCAN": 3.81, "PBEsol": 3.78, "RPBE": 3.66, "optB86b-vdW": 3.75}, "by Ti vacancies": {"r²SCAN": 6.5, "PBEsol": 5.73, "RPBE": 5.79, "optB86b-vdW": 5.94}, "by Si vacancies": {"r²SCAN": 2.36, "PBEsol": 2.73, "RPBE": 2.16, "optB86b-vdW": 2.34}}, "lowest of these routes": {"r²SCAN": "by Si vacancies", "PBEsol": "by Si vacancies", "RPBE": "by Si vacancies", "optB86b-vdW": "by Si vacancies"}}}, "notes_on_the_results": {"doubts": ["The route by Ti vacancies has doubts, which its own record lists."]}, "run_times": ["r²SCAN relaxation of the perfect supercell, in our DFT code (120 atoms): 64 s on 16 vCPUs (AMD EPYC).", "r²SCAN single points at the full cutoff, on the fine mesh with a search for lower electronic states, and on the coarse mesh, in our DFT code, 9 runs (120 to 121 atoms): 31 to 45 s each on one H100.", "single points in PBEsol, RPBE, optB86b-vdW, in our DFT code, 4 runs (120 to 121 atoms): 10 to 54 s each on one H100.", "relaxations of a reference crystal or molecule in each functional, in our DFT code, 8 runs (1 to 8 atoms): 6 to 86 s each on 8 vCPUs (AMD EPYC).", "a search for single sites' forms with the learned potential PET-OMat-S 1.0, which only proposes structures, 2 runs (120 atoms): 72 to 127 s each on 4 vCPUs (AMD EPYC, Intel Xeon).", "r²SCAN relaxations of one site, in our DFT code, 2 runs (120 atoms): 196 to 363 s each on 8 vCPUs (AMD EPYC 9755).", "a search for forms and paths with the learned potential PET-OMat-S 1.0, which only proposes structures (121 atoms): 734 s on 8 vCPUs (Intel Xeon).", "a stretch of the search for the lowest path, which is many r²SCAN relaxations and elastic bands, in our DFT code, 2 runs (121 atoms): 274 to 347 s each on one H100.", "a search for forms and paths with the learned potential PET-MAD-S 1.6, which only proposes structures (121 atoms): 1,945 s on 8 vCPUs (AMD EPYC)."]}